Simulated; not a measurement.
{"material": "amorphous La₂Si₂O₇", "defect": "Y in place of La", "method": "These results are calculated by density functional theory, in the hybrid HSE06 unless a key names another functional. The film is modelled by 6 periodic cells, with no surface, which were chosen from 8 for a low energy, a wide gap and few dangling bonds. First the learned potential PET-MAD-S 1.6 quenched them from the melt at about 70 K/ps, with springs to keep hot anions from pairing. r²SCAN then aged each by keeping whichever of over 100 local disturbances lowered it, and r²SCAN+rVV10 relaxed it to zero stress. Plain r²SCAN then relaxed its atoms once more. Each site is a random La atom of a cell. The film only relaxes about the defect, and isn't melted or annealed with it, so an impurity that was there during growth may be bonded otherwise. Our plane-wave PAW DFT code relaxed each charge at fixed volume and spin, first in r²SCAN (500 eV) from distorted starts and from the neighbouring charges' structures, and then in HSE06 (450 eV) from the best of those, at Γ. Spin–orbit coupling and zero-point motion are left out. Charged cells have Kumagai and Oba's correction, and vertical levels that of Gake et al., both in our own code, with the film's dielectric constants from perturbation theory in r²SCAN, at Γ in one to three of its cells.", "known_error": "In our tests, mostly on vacancies, H and main-group guests in oxides and nitrides, a site's thermodynamic level in HSE06 moved by 0.05 eV in VASP at the same structures (root mean square), by 0.2 in a cell four times as large, and by 0.2 with 60% more starts, which moved a mean of six sites by 0.1. Most hardly moved, and a few by 1 eV or more. Those starts moved HSE06's vertical levels by 0.4 eV, and formation energies in both HSE06 and r²SCAN by 0.2, apart from two sites in Si₃N₄. Where we compared them, HSE06's gaps of such cells lay from about 1.5 eV under measured ones (SiO₂ and AlN) to about 1 over (Nb₂O₅), so whether a level near an edge is in a real film's gap isn't settled.", "check_against_measurements": "In HSE06, eleven vertical levels in amorphous oxides were 0.9 eV from measured absorption, photoemission and detrapping energies (root mean square), which misses our bar of 0.6, though an absorption also has the attraction that these leave out. The error in a change was 1.2 eV, against 2.1 for predicting none. HSE06's thermodynamic levels in two silicate glasses failed against redox potentials in melts: under 80% of pairs were in order, and changes were worse than predicting none. A melt compensates each charge and these cells don't, and the errors follow the defect's charge, by about 1 eV for each unit.", "definitions": "A level is the Fermi level at which two relaxed charges are equal in energy, whatever barrier lies between them. A vertical level keeps the atoms of its first charge, and has no attraction between electron and hole. Each method's edges are its own highest filled and lowest empty levels of the same cell with nothing added. They can be tail states, and they and the film's own traps can lie on the miscoordinated atoms that a fast quench leaves. U is the level at which a charge gains an electron less that at which it loses one. It is given only at sites where every carrier is on or beside the defect, and the spin on the Y changes in both steps with no bond between anions made or broken, so its mean needn't be the difference of the mean levels. A carrier counts as spread if under about half of it lies in a sphere of 15 atoms' volume. So small a cell can't hold a shallow, hydrogen-like state. A state with no unpaired electron is spin-restricted. Each method has its own state of each charge, which is the lowest that it found, except that one with a spread carrier has to be 0.7 eV lower to count, and one with a carrier trapped elsewhere 0.5 eV. Charges that weren't tried can be lower, as the film itself can trap further carriers. A bond is any contact within 0.45 Å of the covalent radii's sum that no third atom bridges at over 80°. Formation energies have the Fermi level at the method's own valence edge, and exchange atoms with hcp Y and double hcp La. They leave out what the glass itself gained, where undoing the defect shows a gain. If the Y held all the change, its formal valence would be the charge plus 3. An atom's spin or share is that in its Voronoi cell.", "charges_tried": ["+1", "0", "−1"], "site": "4 of 6", "place_angstrom": [6.94, 9.87, 1.71], "bonds_of_the_La_that_was_there_in_r2scan": "O at 2.33, O at 2.36, O at 2.48, O at 2.53, O at 2.60, O at 2.61, O at 2.79 Å", "the_host_cells_atoms_by_number_of_bonds_in_r2scan": {"La": {"7": 9, "8": 11}, "O": {"2": 6, "3": 37, "4": 27}, "Si": {"4": 20}}, "structure_before_relaxing_made_from_the_r2scan_host": {"lattice_angstrom": [[11.594, 0.433, 0.045], [0.423, 11.785, 0.27], [0.039, 0.266, 11.547]], "positions_angstrom": {"La1": [11.69, 1.93, 10.13], "La2": [5.4, 6.69, 3.81], "La3": [5.54, 3.78, 9.03], "La4": [1.68, 7.11, 2.46], "La5": [2.42, 5.55, 10.55], "La6": [10.77, 10.12, 4.49], "La7": [8.14, 5.8, 6.64], "La8": [7.86, 1.91, 0.59], "La9": [2.31, 8.51, 5.87], "La10": [8.22, 9.17, 9.61], "La11": [11.23, 7.42, 8.13], "La12": [4.3, 11.31, -0.35], "La13": [8.88, 5.69, 10.52], "La14": [5.72, 9.76, 6.34], "La15": [11.24, 1.86, 6.17], "La16": [9.52, 6.13, 2.95], "La17": [7.69, 0.69, 6.08], "La18": [2.5, 3.75, 3.77], "La19": [3.79, 1.37, 6.9], "O20": [11.83, 5.57, 4.06], "O21": [1.17, 5.06, 8.59], "O22": [5.04, 6.18, 0.65], "O23": [7.42, 1.89, 9.53], "O24": [5.51, 12.78, 9.32], "O25": [6.96, 2.61, 4.5], "O26": [6.04, 2.8, 6.89], "O27": [5.96, 5.86, 8.06], "O28": [0.39, 9.15, 11.38], "O29": [3.55, 8.46, 3.29], "O30": [6.94, 7.68, 5.48], "O31": [5.33, 1.5, 0.43], "O32": [8.02, 8.3, 3.1], "O33": [1.81, 0.94, 11.66], "O34": [9.4, 1.95, 4.73], "O35": [0.67, 3.67, 10.91], "O36": [2.05, 1.39, 5.09], "O37": [5.17, 3.83, 1.8], "O38": [0.91, 8.43, 4.11], "O39": [6.08, 4.99, 5.26], "O40": [8.93, 7.01, 8.53], "O41": [1.37, 4.0, 6.07], "O42": [10.89, 7.77, 1.8], "O43": [10.59, 5.49, 6.58], "O44": [0.71, 11.15, 8.43], "O45": [10.34, 11.55, 6.72], "O46": [8.82, 4.54, 4.57], "O47": [3.11, 2.29, 1.72], "O48": [8.54, 3.02, 2.39], "O49": [0.53, 2.5, 1.81], "O50": [6.31, 8.57, 8.31], "O51": [4.29, 7.69, 7.0], "O52": [1.46, 4.9, 1.29], "O53": [5.73, 9.53, 3.85], "O54": [9.49, 2.04, 7.83], "O55": [4.49, 10.74, 1.95], "O56": [4.0, 3.8, 10.99], "O57": [3.32, 5.77, 3.69], "O58": [3.26, 3.56, 8.01], "O59": [9.45, 9.68, 0.51], "O60": [6.91, 4.52, 11.41], "O61": [11.02, 10.83, 2.35], "O62": [8.01, 4.22, 8.55], "O63": [0.96, 11.17, 5.2], "O64": [8.16, 10.04, 5.28], "O65": [7.0, 11.34, 10.95], "O66": [2.44, 0.51, 9.03], "O67": [9.53, 3.19, 10.31], "O68": [7.12, 7.39, 10.9], "O69": [3.52, 10.73, 4.56], "O70": [10.12, 7.74, 10.82], "O71": [5.87, 11.94, 6.24], "O72": [5.31, 8.88, 0.04], "O73": [7.66, 11.35, 8.43], "O74": [1.63, 0.33, 2.7], "O75": [1.45, 7.59, 9.46], "O76": [4.32, 2.97, 4.97], "O77": [2.56, 7.76, 11.76], "O78": [3.18, 10.48, 7.41], "O79": [0.26, 9.03, 6.87], "O80": [9.88, 0.77, 11.46], "O81": [1.09, 6.57, 6.18], "O82": [2.54, 9.91, 10.04], "O83": [10.27, 9.83, 8.85], "O84": [8.49, 11.58, 1.96], "O85": [7.05, 5.7, 2.22], "O86": [4.61, 7.21, 9.77], "O87": [10.37, 4.9, 1.03], "O88": [0.79, 2.45, 7.99], "O89": [9.53, 7.72, 5.08], "Si90": [0.27, 3.86, 0.87], "Si91": [10.62, 8.49, 0.39], "Si92": [7.01, 12.23, 9.6], "Si93": [9.93, 11.14, 1.26], "Si94": [1.67, 3.8, 7.73], "Si95": [8.14, 8.49, 4.73], "Si96": [11.13, 10.62, 7.77], "Si97": [1.75, 8.6, 10.66], "Si98": [2.35, 10.9, 8.71], "Si99": [4.25, 9.9, 3.3], "Si100": [8.48, 3.08, 3.99], "Si101": [5.8, 3.42, 5.39], "Si102": [5.27, 7.3, 8.23], "Si103": [6.13, 5.0, 1.11], "Si104": [5.52, 7.63, 11.11], "Si105": [1.83, 0.02, 4.26], "Si106": [8.7, 2.83, 8.96], "Si107": [11.91, 5.7, 5.68], "Si108": [1.73, 1.4, 1.53], "Si109": [4.41, 2.76, 0.8], "Y110": [6.94, 9.87, 1.71]}}, "gap_in_hse06_ev": 5.71, "gap_in_r2scan_ev": 4.49, "levels": [{"charges": "+1/0", "above_valence_edge_in_hse06_ev": 1.16, "below_conduction_edge_in_hse06_ev": 4.55, "above_valence_edge_in_r2scan_ev": 0.38, "notes_on_hse06": ["Here a carrier lies mainly on the film's atoms beyond the defect's first neighbours at charge +1, in a trap that the film has anyway or that the defect made."]}, {"charges": "0/−1", "above_valence_edge_in_hse06_ev": 5.26, "below_conduction_edge_in_hse06_ev": 0.45, "above_valence_edge_in_r2scan_ev": 4.32, "notes_on_hse06": ["Here a carrier lies mainly on the film's atoms beyond the defect's first neighbours at charge −1, in a trap that the film has anyway or that the defect made."]}], "states_in_hse06": [{"charge": "+1", "unpaired_electrons": 1, "carriers": "some trapped elsewhere in the film", "lowest_of_the_charges_tried_at_fermi_levels": "below 1.16 eV", "formation_energy_in_r2scan_ev": -0.48, "correction_included_in_hse06_ev": 0.01, "bonds_of_the_added_Y": "O at 2.17, O at 2.17, O at 2.20, O at 2.31, O at 2.37, O at 2.77 Å", "atoms_with_most_spin": [{"atom": "O38", "spin": 0.52, "from_the_added_atom_angstrom": 6.2, "bonds": "La at 2.32, La at 2.33, La at 2.35 Å"}, {"atom": "O29", "spin": 0.46, "from_the_added_atom_angstrom": 4.3, "bonds": "Si at 1.62, La at 2.42 Å"}], "other_minima": [{"uncorrected_energy_over_this_in_hse06_ev": 0.36, "unpaired_electrons": 1}, {"uncorrected_energy_over_this_in_hse06_ev": 1.04, "unpaired_electrons": 1}], "unpaired_electrons_tried_in_either_method": [1], "starts": {"HSE06": 4, "r²SCAN": 12}, "largest_force_ev_per_angstrom": 0.038, "relaxed_positions_of_atoms_that_moved_over_0.15_angstrom": {"La2": [5.53, 6.57, 3.8], "La9": [2.46, 8.39, 6.09], "La14": [5.69, 9.61, 6.39], "La17": [7.59, 0.57, 6.02], "O22": [5.14, 6.23, 0.81], "O27": [6.06, 5.82, 8.25], "O29": [2.75, 9.32, 2.47], "O32": [7.38, 8.46, 3.04], "O34": [9.3, 2.03, 4.97], "O38": [1.37, 8.67, 4.05], "O47": [3.08, 2.45, 1.71], "O48": [8.63, 2.95, 2.52], "O51": [4.32, 7.56, 7.21], "O53": [4.57, 8.73, 4.35], "O54": [9.77, 1.94, 8.21], "O55": [5.02, 10.63, 2.39], "O57": [3.32, 5.9, 3.61], "O61": [10.87, 10.78, 2.42], "O62": [8.08, 4.09, 8.51], "O63": [0.79, 11.38, 5.1], "O64": [7.99, 10.1, 5.17], "O67": [9.46, 3.22, 10.49], "O69": [3.4, 10.88, 4.6], "O71": [5.8, 11.81, 6.3], "O74": [1.66, 0.51, 2.69], "O81": [0.99, 6.65, 6.05], "O84": [8.37, 11.52, 1.89], "O85": [7.21, 5.59, 2.2], "O86": [4.68, 7.22, 9.92], "O89": [9.52, 7.98, 4.53], "Si95": [8.02, 8.59, 4.54], "Si99": [3.96, 9.91, 3.37], "Si102": [5.35, 7.25, 8.4], "Si104": [5.58, 7.67, 11.25], "Si105": [1.75, 0.16, 4.25], "Si106": [8.75, 2.76, 9.11], "Y110": [6.88, 9.94, 1.53]}}, {"charge": "0", "unpaired_electrons": 0, "lowest_of_the_charges_tried_at_fermi_levels": "above 1.16 eV and below 5.26 eV", "formation_energy_in_r2scan_ev": -0.1, "bonds_of_the_added_Y": "O at 2.14, O at 2.18, O at 2.20, O at 2.33, O at 2.34, O at 2.73 Å", "other_minima": [{"uncorrected_energy_over_this_in_hse06_ev": 0.19, "unpaired_electrons": 0}], "unpaired_electrons_tried_in_either_method": [0], "starts": {"HSE06": 3, "r²SCAN": 11}, "largest_force_ev_per_angstrom": 0.048, "relaxed_positions_of_atoms_that_moved_over_0.15_angstrom": {"La2": [5.54, 6.56, 3.73], "La4": [1.78, 7.42, 2.25], "La9": [2.37, 8.37, 5.96], "La12": [4.26, 11.3, -0.2], "La14": [5.56, 9.64, 6.26], "La17": [7.58, 0.55, 6.01], "La18": [2.47, 3.96, 3.76], "O22": [5.18, 6.26, 0.76], "O27": [6.04, 5.84, 8.19], "O28": [0.49, 9.03, 11.4], "O29": [3.01, 9.48, 2.04], "O32": [7.49, 8.44, 3.01], "O33": [1.88, 1.09, 11.68], "O34": [9.29, 2.05, 4.98], "O38": [1.16, 8.52, 4.11], "O47": [3.11, 2.51, 1.73], "O48": [8.59, 2.89, 2.52], "O49": [0.53, 2.65, 1.78], "O51": [4.28, 7.59, 7.15], "O52": [1.41, 5.06, 1.19], "O53": [4.58, 8.71, 4.14], "O54": [9.77, 1.95, 8.2], "O55": [5.24, 10.74, 2.4], "O57": [3.3, 5.99, 3.57], "O63": [0.83, 11.31, 5.09], "O64": [7.93, 10.1, 5.16], "O67": [9.47, 3.24, 10.48], "O69": [3.43, 10.81, 4.47], "O71": [5.78, 11.82, 6.31], "O74": [1.65, 0.57, 2.73], "O75": [1.49, 7.63, 9.32], "O77": [2.66, 7.64, 11.57], "O85": [7.27, 5.62, 2.13], "O86": [4.72, 7.26, 9.86], "O89": [9.49, 7.95, 4.64], "Si95": [8.0, 8.58, 4.56], "Si99": [4.04, 9.94, 3.16], "Si108": [1.74, 1.59, 1.52], "Y110": [7.0, 9.93, 1.5]}}, {"charge": "−1", "unpaired_electrons": 1, "carriers": "some trapped elsewhere in the film", "lowest_of_the_charges_tried_at_fermi_levels": "above 5.26 eV", "formation_energy_in_r2scan_ev": 4.22, "correction_included_in_hse06_ev": 0.19, "bonds_of_the_added_Y": "O at 2.19, O at 2.23, O at 2.28, O at 2.28, O at 2.43, O at 2.63, O at 2.92 Å", "atoms_with_most_spin": [{"atom": "La14", "spin": 0.27, "from_the_added_atom_angstrom": 4.7, "bonds": "O at 2.26, O at 2.43, O at 2.48, O at 2.54, O at 2.62, O at 2.81, O at 2.88, O at 3.05 Å"}, {"atom": "La2", "spin": 0.19, "from_the_added_atom_angstrom": 4.0, "bonds": "O at 2.29, O at 2.46, O at 2.49, O at 2.57, O at 2.64, O at 2.86, O at 2.96, O at 3.13 Å"}, {"atom": "La9", "spin": 0.18, "from_the_added_atom_angstrom": 6.3, "bonds": "O at 2.27, O at 2.29, O at 2.38, O at 2.40, O at 2.59, O at 2.96 Å"}], "other_minima": [{"uncorrected_energy_over_this_in_hse06_ev": 0.25, "unpaired_electrons": 1}], "unpaired_electrons_tried_in_either_method": [1], "starts": {"HSE06": 4, "r²SCAN": 11}, "largest_force_ev_per_angstrom": 0.013, "relaxed_positions_of_atoms_that_moved_over_0.15_angstrom": {"La9": [2.38, 8.34, 5.96], "La14": [5.58, 9.57, 6.28], "La17": [7.6, 0.51, 5.97], "O22": [5.18, 6.22, 0.85], "O27": [6.02, 5.85, 8.22], "O29": [3.63, 8.5, 2.83], "O32": [7.9, 8.38, 2.95], "O34": [9.32, 2.01, 4.94], "O38": [1.08, 8.47, 4.11], "O48": [8.59, 2.9, 2.51], "O51": [4.2, 7.6, 7.32], "O54": [9.77, 1.98, 8.16], "O55": [4.6, 10.88, 1.9], "O61": [10.87, 10.8, 2.4], "O63": [0.86, 11.26, 5.11], "O67": [9.48, 3.24, 10.45], "O69": [3.41, 10.66, 4.43], "O72": [5.53, 8.87, 0.24], "O84": [8.35, 11.52, 1.89], "O85": [7.19, 5.61, 2.3], "O86": [4.71, 7.23, 9.98], "O89": [9.51, 7.78, 4.87], "Si95": [8.11, 8.55, 4.57], "Si102": [5.31, 7.29, 8.42], "Si104": [5.66, 7.62, 11.28]}}]}